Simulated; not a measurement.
{"formula": "Ca2Ni3PdP4", "space_group": "P-4m2", "property": "relaxed structure and formation energy", "method": {"name": "r²SCAN", "program": "dft", "known_error": "On compounds other than oxides and halides in our tests, it missed measured formation enthalpies by 0.06 eV per atom and volumes by 1.6% on average. Its competing phases and elements may have used any of our builds. Put on one zero, their energies agreed within 0.13 meV per atom in nine of ten, but about one magnetic run in fifty ended in another state."}, "notes": ["A learned potential took the relaxation's first steps, and DFT finished it. No distortion of lower symmetry was looked for, except any that an order of spins or orbitals brings, so the crystal may be unstable against one.", "The hull is built from a list of measured and predicted phases of these elements, in the same method. Most of those were relaxed by a learned potential and then loosely by DFT, which in a few left the potential's cell as it was.", "In our tests the cohesive energies of 22 transition metals missed by 0.4 eV per atom on average, and a compound carries its elements' errors in proportion.", "The states at the Fermi level are averaged over about 0.1 eV.", "A label such as Ni1 counts that element's sites, in the structure's order.", "Our list of phases has no other structure of this formula, so none was compared."], "values": {"formation_energy_eV_per_atom": -0.87, "energy_above_hull_meV_per_atom": 56, "cohesive_energy_eV_per_atom": 4.45, "band_gap_eV": 0.0, "states_at_fermi_level_per_eV_per_atom": 0.52, "unenhanced_sommerfeld_coefficient_mJ_per_K2_per_mol_of_atoms": 1.22, "density_g_per_cm3": 5.4, "volume_Å3_per_atom": 14.96, "magnetic_order": "none", "dimensions_of_bonding": 3, "is_polar": false, "nearest_neighbours_Å": {"Ni–P": 2.26, "Pd–P": 2.41, "Ca–P": 3.01}, "neighbours": {"Ca": "8 P (4 at 3.01 and 4 at 3.03 Å), 6 Ni (4 at 3.08 and 2 at 3.13 Å) and 2 Pd at 3.13 Å", "Ni1": "4 P at 2.41 Å, 4 Pd at 2.84 Å and 4 Ca at 3.13 Å [NiP₄ tetrahedron]", "Ni2": "5 P (1 at 2.26 and 4 at 2.27 Å) [distorted NiP₅ square pyramid]", "Pd": "4 P at 2.41 Å, 4 Ni at 2.84 Å and 4 Ca at 3.13 Å [PdP₄ tetrahedron]", "P1 and P2": "4 Ni at 2.27 Å and 4 Ca at 3.01 Å", "P3": "3 Ni (1 at 2.26 and 2 at 2.41 Å), 2 Pd at 2.41 Å and 4 Ca at 3.03 Å"}, "shortest_distances_of_other_pairs_Å": {"Ni–Ni": 3.54}, "lowest_mixture_of_other_formulas": [{"formula": "CaNi2P2", "space_group": "I4/mmm", "share_of_atoms": 0.75, "formation_energy_eV_per_atom": -0.927, "structure_is_from": "the Materials Project"}, {"formula": "Ca2Pd4P3", "space_group": "I-4m2", "share_of_atoms": 0.113, "formation_energy_eV_per_atom": -0.978, "structure_is_by_analogy": true}, {"formula": "Ca2Pd3P3", "space_group": "Immm", "share_of_atoms": 0.1, "formation_energy_eV_per_atom": -1.02, "structure_is_by_analogy": true}, {"formula": "PdP2", "space_group": "C2/c", "share_of_atoms": 0.037, "formation_energy_eV_per_atom": -0.497, "structure_is_from": "the Materials Project"}], "energy_above_that_mixture_meV_per_atom": 56}, "structure": {"cell": {"a": 4.01, "c": 9.306}, "sites": [["Ca", "2g", 0, 0.5, 0.2582], ["Ni", "1a", 0, 0, 0], ["Ni", "2g", 0, 0.5, 0.6137], ["Pd", "1b", 0.5, 0.5, 0], ["P", "1c", 0.5, 0.5, 0.5], ["P", "1d", 0, 0, 0.5], ["P", "2g", 0, 0.5, 0.8565]], "relaxed_in": "r²SCAN", "before_relaxation": {"source": "a calculated one from the Alexandria database", "space_group": "P-4m2", "cell": {"a": 4.05, "c": 9.322}, "sites": [["Ca", "2g", 0, 0.5, 0.2581], ["Ni", "1a", 0, 0, 0], ["Ni", "2g", 0, 0.5, 0.6142], ["Pd", "1b", 0.5, 0.5, 0], ["P", "1c", 0.5, 0.5, 0.5], ["P", "1d", 0, 0, 0.5], ["P", "2g", 0, 0.5, 0.8569]]}}, "notes_on_the_results": {"notes": ["Through its 8 P, Ca shares faces with 4 Ca and 5 Ni, edges with 4 Ca, 2 Ni and 2 Pd, and corners with 4 Ca, 8 Ni and 4 Pd. Through its 4 P, Ni1 shares edges with 4 Ca and 4 Pd, and corners with 8 Ca and 8 Ni (Ni–P–Ni 113 to 124°). Through its 5 P, Ni2 shares faces with 5 Ca, edges with 4 Ni, and corners with 4 Ca, 6 Ni (Ni–P–Ni 124°) and 2 Pd. Through its 4 P, Pd shares edges with 4 Ca and 4 Ni, and corners with 8 Ca, 4 Ni and 4 Pd (Pd–P–Pd 113°).", "The formation energy is relative to fcc Ca, ferromagnetic fcc Ni, fcc Pd (ferromagnetic in r²SCAN, unlike the real metal; the moments lower that metal by about 10 meV per Pd atom) and black P (measured enthalpies usually start from red P or else from white P, which lies higher).", "No lower state came from starting with parallel or opposed spins. The first, coarse run had moments, which died in the relaxation."]}, "run_times": {"relaxation_and_ground_state": ["The learned potential PET-OMat, first guess at the structure, which DFT may not use (10 atoms): 10 s on 4 vCPUs (Intel Xeon).", "r²SCAN single point, 7 runs (10 atoms): from 10 s (64 k-points, spin-polarised) to 26 s (576 k-points) on 4 vCPUs (AMD EPYC), summing to 2.0 min.", "r²SCAN single point, 3 runs (20 atoms, 128 k-points, spin-polarised, light settings): 18 to 28 s each on 16 vCPUs (AMD EPYC), summing to 68 s.", "r²SCAN relaxation, 3 runs (10 atoms): from 14 s (576 k-points, 4 steps) to 22 s (256 k-points, spin-polarised, 5 steps) on 16 vCPUs (AMD EPYC), summing to 58 s.", "r²SCAN single point with band energies (10 atoms, 294 k-points, bands at 148 k-points): 16 s on 16 vCPUs (AMD EPYC).", "Together these used 47 vCPU-minutes."]}}